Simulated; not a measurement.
{"formula": "C8H10MnN4O6", "space_group": "P2_1/c", "property": "refractive index and optical absorption", "method": {"name": "r²SCAN+rVV10 by independent particles, moved to HSE06's gap, without excitons, local fields, phonons or spin–orbit coupling", "program": "dft", "known_error": "We have no test on magnets, and in our tests on 54 other crystals with direct gaps over 1.2 eV, it missed the refractive index measured below the gap by 3% on average."}, "notes": ["In a magnet one shift for all transitions is crude, and those within an ion's own shell, which colour many such crystals, are missing.", "The onsets share the error of HSE06's gap. In our tests on eight chalcogenides of divalent manganese, HSE06 missed the measured gap by 0.3 eV on average, and was about 1 eV too narrow in the one oxide.", "Coordinates of k are in the reciprocal axes of the conventional cell.", "The remaining notes are on the crystal's structure and ground state.", "Without a U, the gap in r²SCAN+rVV10 of a compound with moments on an open d shell can be several times too narrow.", "r²SCAN+rVV10 can choose the wrong magnetic order, or give one to a crystal that really has none."], "caution": "The crystal's structure or ground state is in some doubt; see the notes after the results.", "values": {"refractive_index_at_long_wavelengths": 1.69, "electronic_permittivity": 2.85, "refractive_index_at_589_nm": 1.71, "refractive_index_at_589_nm_by_polarisation": {"at 48° from c": 1.49, "along b": 1.8, "at 40° from a": 1.82}, "birefringence_at_long_wavelengths": 0.309, "birefringence_at_589_nm": 0.329, "abbe_number": 40, "onset_of_direct_absorption_at_1_per_μm_eV": 4.19, "onset_above_band_gap_eV": 0.2, "onset_of_direct_absorption_at_10_per_μm_eV": 6.17, "direct_absorption_at_589_nm_per_μm": 0, "efficiency_of_an_ideal_solar_cell_0.5_μm_thick_by_direct_absorption_percent": 0.0}, "structure": {"cell": {"a": 5.046, "b": 11.635, "c": 9.096, "beta": 98.35}, "sites": [["Mn", "2a", 0, 0, 0], ["C", "4e", 0.0169, 0.2482, 0.9105], ["C", "4e", 0.0582, 0.6357, 0.0871], ["C", "4e", 0.2166, 0.1904, 0.8311], ["C", "4e", 0.2404, 0.6319, 0.988], ["O", "4e", 0.2424, 0.0822, 0.8513], ["O", "4e", 0.3096, 0.0255, 0.1899], ["O", "4e", 0.3488, 0.2508, 0.2527], ["N", "4e", 0.1134, 0.6857, 0.4985], ["N", "4e", 0.2669, 0.7395, 0.9384], ["H", "4e", -0.0084, 0.5652, 0.1492], ["H", "4e", 0.3381, 0.1062, 0.221], ["H", "4e", 0.3484, 0.5624, 0.9456], ["H", "4e", 0.3882, 0.7386, 0.362], ["H", "4e", 0.4834, 0.5124, 0.6844]], "relaxed_in": "r²SCAN+rVV10", "starting_structure": "a measured one from the Crystallography Open Database"}, "ground_state": {"method": "r²SCAN+rVV10", "program": "dft", "energy_above_hull_meV_per_atom": 177, "magnetic_order": "antiferromagnetic", "kind_of_order_is_decided_in_this_method": false}, "notes_on_the_results": {"notes": ["Every transition is moved up by 1.80 eV, which makes the least direct gap 4.15 eV, as in HSE06. The band gap in HSE06 is 3.99 eV, and without phonons nothing is absorbed between the two.", "The transition across r²SCAN+rVV10's least direct gap, at the zone-boundary point k = (0.5, 0.5, 0), is weak: its Kane energy 2|p|²/m is 0.01 eV, as a mean over polarisations. The first transition at that point whose mean Kane energy is 1 eV or more lies 2.00 eV higher.", "Some polarisation reaches 1 per μm at 4.17 eV, and each has done so by 5.51 eV. But they don't all reach it at once until 6.19 eV.", "Up to 11 eV, the mean ε₂, smoothed by 0.1 eV, has peaks of 0.50 at 5.7 eV, 2.9 at 6.6 eV, 2.4 at 8.2 eV and 1.9 at 10.4 eV.", "The remaining notes are on the crystal's structure and ground state.", "Its volume ends 7% smaller than in the measured structure from which it began. The calculation leaves out thermal and zero-point expansion.", "The magnetic order is undecided, since the lowest states are too close to rank with confidence.", "The gap depends on the order: in r²SCAN+rVV10 and on the same k-points, another state, with a net moment of 5.0 μB per formula unit, has a gap that is 0.07 eV narrower."]}, "run_times": {"this_property": ["HSE06 single point with band energies (58 atoms, 20 k-points, bands at 6 k-points, spin-polarised): 82 s on 32 vCPUs (Intel Xeon).", "r²SCAN+rVV10 single point with independent-particle optics (58 atoms, 84 k-points, 42-point k-mesh for the optics, 256 bands, k·p interpolation between the k-points, spin-polarised): 4.5 min on 16 vCPUs (Intel Xeon).", "r²SCAN+rVV10 single point with independent-particle optics (58 atoms, 84 k-points, 1 k-point for the optics, 84 empty bands, spin-polarised): 4.3 min on 16 vCPUs (Intel Xeon).", "Together these used 3.1 vCPU-hours."]}}